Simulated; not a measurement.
{"formula": "KNdTe2", "space_group": "R-3m", "property": "lattice thermal conductivity", "of": {"temperature_K": 300}, "method": {"name": "the phonons' Boltzmann equation with three-phonon, four-phonon and isotope scattering, and wave-like tunnelling between branches, on forces from r²SCAN+rVV10", "program": "Our DFT code, phono3py 4.13 and FourPhonon 1.3, with our own scripts for the force constants", "known_error": "In our test of r²SCAN near 300 K on 44 crystals that are bonded in three dimensions, it lay typically 13% above single crystals' measured values and 50% above polycrystals', and one in ten was off by a factor of 2."}, "notes": ["The conductivity is a mean over directions, for the perfect lattice as it is at 0 K, whether or not that survives to this temperature.", "The force constants were fitted to the forces in 108 randomly displaced supercells, with Born charges found by perturbation theory in our DFT code with r²SCAN.", "The strongest bonds set the cubic forces' share, which says little of a loosely held atom.", "The carriers' medians are weighted by the heat that each mode carries, and that of the free path needn't be the product of the other two. These medians follow whichever modes still carry the heat, so more scattering can raise them.", "Branches are counted from the lowest at each wavevector.", "The phonons' mesh has 3,969 wavevectors, and a listed mode's share of the heat is that of all its equivalent wavevectors together. The modes nearest Γ also stand for the longer waves that the mesh misses, so their shares, and those of the lowest frequencies, depend on the mesh.", "Tunnelling between branches is in the conductivity, and is left out of the shares of the heat and of the medians.", "The 4f levels of Nd, which scatter phonons and hold heat in a real crystal, are left out.", "Wavevectors q are in the reciprocal axes of the conventional cell.", "Our tests of these vibrations against measurement had no crystal with a partly filled 4f shell in the core.", "The values leave out spin–orbit coupling.", "The remaining notes are on the crystal's structure and ground state.", "Nd is calculated as trivalent, with its 4f electrons held in the core, so their moment and levels are left out. Its PAW file is pslibrary's, regenerated with an added f projector that was set by agreement with VASP.", "The gap in r²SCAN+rVV10 is typically 20 to 30% too narrow, by our tests.", "With spin–orbit coupling a gap in r²SCAN+rVV10 is usually too narrow, so it needn't be nearer the real one than the gap without.", "The ground state's values with spin–orbit coupling are our DFT code's without it, plus the changes that VASP finds in r²SCAN, since our DFT code can't add it with our PAW files that hold 4f electrons in the core."], "caution": "Some of these results are doubtful; see the notes after them.", "structure": {"cell": {"a": 4.583, "c": 24.335}, "sites": [["K", "3a", 0, 0, 0], ["Nd", "3b", 0, 0, 0.5], ["Te", "6c", 0, 0, 0.2395]], "relaxed_in": "r²SCAN+rVV10", "starting_structure": "a measured one from the Crystallography Open Database"}, "values": {"conductivity_W_per_m_K": 2.9, "conductivity_by_axis_W_per_m_K": {"a": 3.4, "b": 3.4, "c": 1.8}, "isotopically_pure_conductivity_W_per_m_K": 3.0, "conductivity_in_100_nm_grains_W_per_m_K": 2.3, "conductivity_by_axis_within_one_100_nm_grain_W_per_m_K": {"a": 2.8, "b": 2.8, "c": 1.4}, "frequency_below_which_heat_is_carried_in_100_nm_grains_cm-1": {"50%": 54, "90%": 108}, "percent_of_heat_by_the_lowest_three_branches_in_100_nm_grains": 71, "lattice_thermal_diffusivity_mm2_per_s": 2.6, "isochoric_heat_capacity_MJ_per_m3_K": 1.1, "heat_carriers": {"median_free_path_nm": 20, "median_speed_km_per_s": 1.4, "median_lifetime_ps": 13, "percent_of_heat_capacity_that_carries_half_the_heat": 6.3}, "frequency_below_which_heat_is_carried_cm-1": {"50%": 50, "90%": 104}, "percent_of_heat_by_frequency_cm-1": {"0 to 20": 12, "20 to 40": 23, "40 to 60": 29, "60 to 80": 13, "80 to 100": 11, "100 to 120": 8, "over 120": 4}, "percent_of_heat_by_branch": {"1": 23, "2": 26, "3": 28, "4": 4, "5": 5, "6": 4, "7 to 12": 11}, "modes_that_carry_the_most_heat": [{"branch": 1, "at": "q = (0, 1/21, 1/3)", "equivalent_wavevectors": 6, "frequency_cm-1": 11, "speed_km_per_s": 1.9, "lifetime_ps": 160, "percent_of_heat": 1.4}, {"branch": 3, "at": "q = (1/21, 0, 0)", "equivalent_wavevectors": 6, "frequency_cm-1": 14, "speed_km_per_s": 3.6, "lifetime_ps": 41, "percent_of_heat": 1.3}, {"branch": 2, "at": "q = (1/21, 0, 1/3)", "equivalent_wavevectors": 6, "frequency_cm-1": 11, "speed_km_per_s": 1.9, "lifetime_ps": 130, "percent_of_heat": 1.1}, {"branch": 3, "at": "q = (0, 0, 1/3)", "equivalent_wavevectors": 2, "frequency_cm-1": 14, "speed_km_per_s": 2.9, "lifetime_ps": 90, "percent_of_heat": 0.8}, {"branch": 2, "at": "q = (1/21, 0, 0)", "equivalent_wavevectors": 6, "frequency_cm-1": 8, "speed_km_per_s": 2.2, "lifetime_ps": 68, "percent_of_heat": 0.8}, {"branch": 3, "at": "q = (1/21, 1/21, 0)", "equivalent_wavevectors": 6, "frequency_cm-1": 24, "speed_km_per_s": 3.4, "lifetime_ps": 31, "percent_of_heat": 0.7}, {"branch": 2, "at": "q = (2/21, 0, 1/3)", "equivalent_wavevectors": 6, "frequency_cm-1": 15, "speed_km_per_s": 1.6, "lifetime_ps": 130, "percent_of_heat": 0.7}, {"branch": 3, "at": "q = (0, 1/21, 1/3)", "equivalent_wavevectors": 6, "frequency_cm-1": 19, "speed_km_per_s": 3.0, "lifetime_ps": 27, "percent_of_heat": 0.6}], "heat_capacity_weighted_anharmonic_linewidth_percent_of_frequency": 1.4, "cubic_forces_at_classical_thermal_displacements_percent_of_harmonic": 23, "four_phonon_percent_of_heat_carrying_phonons_scattering": 12, "tunnelling_percent_of_conductivity": 3}, "ground_state": {"method": "r²SCAN+rVV10", "program": "our DFT code", "energy_above_hull_meV_per_atom": 0, "magnetic_order_without_4f_moments": "none"}, "notes_on_the_results": {"notes": ["The conductivity would be 18% higher without four-phonon scattering, and 1% lower in the relaxation-time approximation.", "Our own correction for the longest sound waves, which phono3py's mesh samples poorly, gives 3% of the conductivity.", "The grains' walls are taken to scatter every phonon. The conductivity in grains includes 0.07 W/(m K) of tunnelling, which was calculated again with the walls' scattering added to the modes' widths. The values by axis within one grain include tunnelling.", "By the fitted force constants, the lowest optical mode at Γ is 91 cm⁻¹, moving the atoms mostly perpendicular to c, with 49% of its kinetic energy on Nd and 43% on K; and the lowest mode of the waves that double the cell, at q = (0, 0, 3/2), is 31 cm⁻¹, moving the atoms mostly perpendicular to c, with 56% of its kinetic energy on Te and 44% on Nd. Under 40 cm⁻¹ the fit can be off by tens of cm⁻¹, and can hide a weak instability. A mode can be low because its atoms are heavy, so these shares needn't show which atom is held most loosely.", "A separate calculation of its harmonic spectrum, by frozen waves, found no imaginary mode at its own wavevectors.", "The remaining notes are on the crystal's structure and ground state.", "The ground state's band edges weren't searched for again with spin–orbit coupling, so its gap with that may be too wide."]}, "run_times": {"this_property": ["Drawing of randomly displaced supercells: 1 s on 4 vCPUs (AMD EPYC).", "Our DFT code, r²SCAN+rVV10 single point, 70 runs: from 13 s (16 atoms, 2×2×2 k-mesh) to 32 s (24 atoms, 2×2×2 k-mesh) on 4 vCPUs (AMD EPYC), summing to 26 min.", "Our DFT code, r²SCAN+rVV10 single point, 42 runs: from 11 s (32 atoms, 2×2×2 k-mesh) to 27 s (32 atoms, 18 k-points) on 16 vCPUs (AMD EPYC), summing to 10 min.", "Our DFT code, r²SCAN DFPT permittivity and Born charges with their ground state (4 atoms, 108 k-points, 864-point k-mesh for the field's response in a reduced basis, 1,176-point k-mesh for the sum of the electric susceptibility): 4.2 min on 4 vCPUs (AMD EPYC).", "phono3py and FourPhonon, phonon Boltzmann transport with three-phonon scattering and randomly sampled four-phonon processes, after a fit of force constants to given forces (4 atoms, 3,969 three-phonon q-points): 4.7 min on 16 vCPUs (AMD EPYC).", "Together these used 6.1 vCPU-hours."]}}